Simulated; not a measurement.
{"formula": "Na2GdYO4", "space_group": "I-4m2", "property": "relaxed structure and formation energy", "method": {"name": "r²SCAN", "program": "dft", "known_error": "On oxides and halides in our tests, it missed measured formation enthalpies by 0.07 eV per atom and volumes by 1% on average. Its competing phases and elements may have used any of our builds. Put on one zero, their energies agreed within 0.13 meV per atom in nine of ten, but about one magnetic run in fifty ended in another state."}, "notes": ["A learned potential took the relaxation's first steps, and DFT finished it. No distortion of lower symmetry was looked for, except any that an order of spins or orbitals brings, so the crystal may be unstable against one.", "The hull is built from a list of measured and predicted phases of these elements, in the same method. Most of those were relaxed by a learned potential and then loosely by DFT, which in a few left the potential's cell as it was.", "In our tests the cohesive energies of 22 transition metals missed by 0.4 eV per atom on average, and a compound carries its elements' errors in proportion.", "A label such as Na1 counts that element's sites, in the structure's order.", "Our list of phases has no other structure of this formula, so none was compared.", "Its gap is called direct or indirect in the zone of the magnetic cell, which is twice as large as the crystal's primitive cell and folds its bands.", "The gap in r²SCAN is typically 20 to 30% too narrow, by our tests.", "r²SCAN can choose the wrong magnetic order, or give one to a crystal that really has none."], "values": {"formation_energy_eV_per_atom": -3.0, "energy_above_hull_meV_per_atom": 2, "cohesive_energy_eV_per_atom": 5.71, "band_gap_eV": 4.69, "gap_is_direct": true, "least_direct_gap_eV": 4.69, "density_g_per_cm3": 5.34, "volume_Å3_per_atom": 13.84, "magnetic_order": "antiferromagnetic", "kind_of_order_is_decided_in_this_method": true, "net_moment_μB_per_formula_unit": 0.0, "dimensions_of_bonding": 3, "is_polar": false, "nearest_neighbours_Å": {"Y–O": 2.27, "Gd–O": 2.33, "Na–O": 2.33}, "neighbours": {"Na1": "6 O (4 at 2.33 and 2 at 2.85 Å) [NaO₆ octahedron, uneven bonds, angles 82 to 98°]", "Na2": "6 O (4 at 2.33 and 2 at 2.90 Å) [NaO₆ octahedron, uneven bonds, angles 84 to 96°]", "Gd": "6 O at 2.33 Å [GdO₆ octahedron, angles 82 to 98°]", "Y": "6 O (2 at 2.27 and 4 at 2.33 Å) [YO₆ octahedron, angles 84 to 96°]", "O1": "3 Na (2 at 2.33 and 1 at 2.85 Å), 2 Y at 2.33 Å and 1 Gd at 2.33 Å", "O2": "1 Y at 2.27 Å, 3 Na (2 at 2.33 and 1 at 2.90 Å) and 2 Gd at 2.33 Å"}, "shortest_distances_of_other_pairs_Å": {"Na–Gd": 3.27, "Na–Y": 3.27, "Na–Na": 3.47, "Gd–Y": 3.47}, "lowest_mixture_of_other_formulas": [{"formula": "NaGdO2", "space_group": "I4_1/amd", "share_of_atoms": 0.5, "formation_energy_eV_per_atom": -2.952, "structure_is_from": "the Materials Project"}, {"formula": "NaYO2", "space_group": "C2/c", "share_of_atoms": 0.5, "formation_energy_eV_per_atom": -3.053, "structure_is_from": "the Materials Project"}], "energy_above_that_mixture_meV_per_atom": 2}, "structure": {"cell": {"a": 4.624, "c": 10.357}, "sites": [["Na", "2a", 0, 0, 0], ["Na", "2c", 0, 0.5, 0.25], ["Gd", "2b", 0, 0, 0.5], ["Y", "2d", 0, 0.5, 0.75], ["O", "4e", 0, 0, 0.2751], ["O", "4f", 0, 0.5, 0.5305]], "relaxed_in": "r²SCAN", "before_relaxation": {"source": "a calculated one from the Open Quantum Materials Database", "space_group": "I-4m2", "cell": {"a": 4.614, "c": 10.345}, "sites": [["Na", "2a", 0, 0, 0], ["Na", "2c", 0, 0.5, 0.25], ["Gd", "2b", 0, 0, 0.5], ["Y", "2d", 0, 0.5, 0.75], ["O", "4e", 0, 0, 0.2757], ["O", "4f", 0, 0.5, 0.5292]]}}, "notes_on_the_results": {"notes": ["Through its 6 O, Na1 shares edges with 4 Na, 4 Gd and 4 Y, and corners with 4 Na (Na–O–Na 164°) and 2 Gd. Through its 6 O, Na2 shares edges with 4 Na, 4 Gd and 4 Y, and corners with 4 Na (Na–O–Na 167°) and 2 Y. Through its 6 O, Gd shares edges with 8 Na and 4 Y, and corners with 2 Na and 4 Gd (Gd–O–Gd 164°). Through its 6 O, Y shares edges with 8 Na and 4 Gd, and corners with 2 Na and 4 Y (Y–O–Y 167°).", "The formation energy is relative to bcc Na, ferromagnetic hcp Gd, hcp Y (ferromagnetic in r²SCAN, unlike the real metal; the moments lower that metal by about 40 meV per Y atom) and O₂ molecules.", "The relaxed crystal is itself among the listed phases, one from OQMD."]}, "run_times": {"relaxation_and_ground_state": ["The learned potential PET-OMat, first guess at the structure, which DFT may not use (8 atoms): 6 s on 4 vCPUs (Intel Xeon).", "r²SCAN single point, 8 runs (spin-polarised): from 7 s (8 atoms, 75 k-points) to 31 s (16 atoms, 64 k-points, light settings) on 4 vCPUs, summing to 2.6 min.", "r²SCAN single point (16 atoms, 216 k-points, spin-polarised): 12 s on 16 vCPUs (AMD EPYC).", "r²SCAN relaxation (8 atoms, 75 k-points, spin-polarised, 5 steps): 16 s on 4 vCPUs (Intel Xeon).", "r²SCAN single point with band energies, 4 runs (16 atoms, 216 k-points, spin-polarised): from 13 s (bands at 9 k-points) to 51 s (bands at 70 k-points) on 16 vCPUs, summing to 1.8 min.", "Together these used 43 vCPU-minutes."]}}